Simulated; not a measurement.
{"material": "Pnma Co₂Si(101) on P2₁/m ZrSe₃(001)", "family": "metals on semiconductors and insulators", "design": {"substrate": "ZrSe3", "film": "Co2Si", "fit": 1}, "method": "One abrupt interface between two stoichiometric slabs in vacuum, at 0 K, with the film strained to the substrate. Indices are on the axes of each space group's standard setting. Each crystal was relaxed beforehand in r²SCAN+rVV10 in VASP. The learned potential PET-MAD ranked its faces and endings, and with D3 chose the arrangement, and but for magnetic metals and some other magnets set the film's thinning and inner displacements and each slab's far face, which DFT holds as they are. r²SCAN+rVV10 in our DFT code (PAW, 480 eV, dipole correction) relaxed up to 6 Å on each side of the interface, and the same atoms of each slab alone, for up to three pairs of endings. The values are those of the pair with the highest work of separation less the cost of its two cuts, which is the potential's less what the bare slabs gain in DFT. Band edges are those of the unstrained bulk crystals in HSE06, plus any spin–orbit shift from r²SCAN in VASP, lined up by the atoms' potentials in each slab's middle, and followed to the interface along any field there.", "check_against_measurements": {"summary": "The barriers were compared with published measurements on 249 pairs, whatever face was measured and with a pair's two barriers related by its measured gap, and were 0.45 eV off for electrons and 0.53 for holes (root mean square), with the largest misses on wide gaps. Their differences between two substrates under one metal beat predicting none, though for electrons only narrowly without the gaps of over 5 eV, but those between two metals on one substrate didn't: they were 0.44 eV off against 0.38, though 70% of those measured at 0.2 eV or more had the right sign. The works were compared with those of 62 pairs, mostly from liquid drops on ceramics or glass and then raised by 28% (the median by which the solid metals' calculated surface energies exceed their liquids' measured surface tensions), and were 0.76 J/m² too high on average, most of all on nitrides, SiC and diamond, and their differences were worse than predicting none (1.04 against 0.54 J/m²). The dipole is unchecked. Where two metals' barriers were calculated to differ by 0.65 eV or more, the measured difference was typically a third of that, so a ranking of metals is the calculation's, and may not hold in real contacts. The 25 electron barriers that were calculated at 0.6 eV or less, with 1.5 eV or more for holes, were 0.5 eV too low on average. About a fifth of the library was added after this comparison: most of its magnets, ordered alloys and semimetals, every crystal of over 24 atoms, and those with Pr, Nd or a noble gas. Eleven electron barriers with those metals, seven of them Cr's, were then 0.77 eV off, or 0.43 without Cr on BN, which was 2.2 eV too low. Three more were stopped unfinished.", "properties": {"electron barrier": {"bar": "missed, with an error in a change of substrate of 0.63 eV, against a bar of 0.40 and 1.31 for predicting no change", "least_change_taken_as_resolved": "0.65 eV"}, "hole barrier": {"bar": "missed, with an error in a change of substrate of 0.80 eV, against a bar of 0.40 and 1.71 for predicting no change", "least_change_taken_as_resolved": "0.8 eV"}}, "failed": {"a barrier's change between two metals on one substrate": "an error of 0.44 eV, against a bar of 0.40 and 0.38 for predicting no change", "work of separation": "an error in a change of 1.04 J/m², against a bar of 0.45 and 0.54 for predicting no change"}}, "known_limit": "Against measurements of liquid metals on crystals with a gap, this method's works of separation did worse than predicting no change. They are those of ideal, clean faces, and can be many times the measured ones, above all on diamond, SiC and nitrides.", "warnings": ["Co₂Si is taken to have no magnetic order, and so has no spin here, whether or not r²SCAN would give it a moment.", "Nothing tests how far the two crystals would react in time, or whether this interface could be grown. Other faces, endings or oxygen contents can give very different values."], "caution": "Some of these results are doubtful; see the notes after them.", "substrate": {"formula": "ZrSe3", "space_group": "P2_1/m", "lattice_lengths_A": [5.418, 3.761, 9.544], "face": "(001)", "cells_in_the_ending": 1, "outer_planes_before_relaxing": "Se₂, Zr at 1.7 Å, Se at 2.6 Å", "on_the_relaxed_bare_face": "each element's outermost atom lies at a depth of 0.0 Å for Se and 1.6 Å for Zr", "hse06_gap_eV": 0.95, "r2scan_rvv10_gap_without_spin_orbit_coupling_eV": 0.56, "spin_orbit_coupling_included": true, "bare_ionisation_energy_eV": 5.7, "bare_electron_affinity_eV": 4.76}, "film": {"formula": "Co2Si", "space_group": "Pnma", "lattice_lengths_A": [4.798, 3.659, 6.982], "face": "(101)", "cells_in_the_ending": 1, "outer_planes_before_relaxing": "Co, Co₂Si at 0.5 Å, Co at 0.9 Å, Si at 1.2 Å", "on_the_relaxed_bare_face": "each element's outermost atom lies at a depth of 0.0 Å for Co and 0.1 Å for Si", "note": "The lattice lengths are the unstrained crystal's, and the bare levels the strained film's.", "bare_work_function_eV": 5.06}, "fit": "2 cells of Co₂Si(101) on 3 of ZrSe₃(001), with [010] along [010], in 61.1 Å² and 144 atoms; the film is strained by +2.8% and −4.1% in the plane and +0.9% along its normal", "values": {"electron_barrier_eV": 0.09, "hole_barrier_eV": 0.86, "work_of_separation_J_per_m2": 1.65, "shortest_distance_across_A": 2.16, "interface_dipole_eV": 0.21}, "standard_errors": {"electron_barrier_eV": 0.2, "hole_barrier_eV": 0.2, "interface_dipole_eV": 0.2}, "definitions": {"electron_barrier_eV": "The substrate's conduction edge less the Fermi level.", "hole_barrier_eV": "The Fermi level less the substrate's valence edge.", "work_of_separation_J_per_m2": "The energy to part the interface into two relaxed slabs, with the film still strained.", "shortest_distance_across_A": "The shortest distance between an atom of the substrate and one of the film.", "interface_dipole_eV": "How far joining raises the film's levels against the substrate's, from where a common vacuum level puts them.", "standard_errors": "Rough allowances for tied endings, a field in a slab, charge in r²SCAN's bands or a semimetal's gap on the k-mesh. They aren't statistical, and leave out the method's own error."}, "search": ["the learned potential PET-MAD, with D3's dispersion, relaxed 48 placings of 3 pairs of endings, and has a work of separation of 1.85 J/m² for this one", "ZrSe₃ ends, before relaxing and in one cell of its face, in Se₂, Zr at 1.7 Å, Se at 2.6 Å", "Co₂Si ends, before relaxing and in one cell of its face, in Co, Co₂Si at 0.5 Å, Co at 0.9 Å, Si at 1.2 Å"], "other_endings": ["in the same DFT with Co₂Si ending in Si, Co at 0.3 Å, Co₂Si at 0.7 Å, Co at 1.2 Å, which ranks 0.22 J/m² behind: electron barrier −0.03 eV, hole barrier 0.97 eV, dipole +0.27 eV and work of separation 1.40 J/m², with a bare work function of 4.99 eV for Co₂Si and Co–Se nearest across (its joined cell's furthest atom, of Se, moved 1.57 Å; less sure, for charge in r²SCAN's own bands, a negative barrier, a rearranged joined cell and the start of a reaction or of mixing)", "in the same DFT with Co₂Si ending in Co₂Si, Co at 0.5 Å, Si at 0.8 Å, Si at 1.6 Å, which ranks 0.36 J/m² behind: electron barrier 0.12 eV, hole barrier 0.82 eV, dipole −0.09 eV and work of separation 1.53 J/m², with a bare work function of 4.79 eV for Co₂Si and Co–Se nearest across (its joined cell's furthest atom, of Se, moved 0.36 Å; less sure, for charge in r²SCAN's own bands)"], "bonding": "shortest distance across 2.16 Å (Co–Se, the film's atom first); contacts within 1.17 times their covalent radii and 0.7 Å of both atoms' shortest: Co–Se 16.4 per nm² at 2.16–2.50 Å", "structure": {"cell_A": [[3.761, 0.0, 0.0], [0.0, 16.253, 0.0], [0.0, 0.0, 51.2]], "symbols": "Se Se Zr Se Se Zr Se Se Se Se Zr Se Se Zr Se Se Se Se Zr Se Se Zr Se Se Se Se Zr Se Se Zr Se Se Se Se Zr Se Se Zr Se Se Se Se Zr Se Se Zr Se Se Se Se Zr Se Se Zr Se Se Se Se Zr Se Se Zr Se Se Se Se Zr Se Se Zr Se Se Co Si Co Co Co Si Si Co Co Co Si Co Co Si Co Co Co Si Si Co Co Co Si Co Co Si Co Co Co Si Si Co Co Co Si Co Co Si Co Co Co Si Si Co Co Co Si Co Co Si Co Co Co Si Si Co Co Co Si Co Co Si Co Co Co Si Si Co Co Co Si Co", "substrate_atoms": 72, "positions_from_the_learned_potential_A": [[0.94, 5.23, 6.8], [0.93, 2.16, 6.83], [2.82, 0.98, 8.45], [2.82, 3.69, 9.43], [0.94, 0.98, 10.43], [0.94, 3.69, 11.42], [2.82, 2.49, 13.02], [2.82, 4.84, 13.08], [0.94, 1.06, 16.26], [0.94, 3.41, 16.31], [2.82, 2.21, 17.92], [2.82, 4.92, 18.89], [0.94, 2.21, 19.91], [0.94, 4.92, 20.88], [2.82, 3.72, 22.48], [2.82, 0.66, 22.54], [0.94, 2.29, 25.72], [0.94, 4.64, 25.78], [2.82, 3.45, 27.38], [2.79, 0.74, 28.34], [0.95, 3.45, 29.37], [0.89, 0.74, 30.28], [2.9, 4.8, 32.07], [2.87, 2.04, 31.85], [0.94, 10.65, 6.8], [0.93, 7.57, 6.83], [2.82, 6.4, 8.45], [2.82, 9.11, 9.43], [0.94, 6.4, 10.43], [0.94, 9.11, 11.42], [2.82, 7.91, 13.02], [2.82, 10.26, 13.08], [0.94, 6.47, 16.26], [0.94, 8.83, 16.31], [2.82, 7.63, 17.92], [2.82, 10.34, 18.89], [0.94, 7.63, 19.91], [0.94, 10.34, 20.88], [2.82, 9.14, 22.48], [2.82, 6.08, 22.54], [0.94, 7.71, 25.72], [0.94, 10.06, 25.78], [2.82, 8.86, 27.38], [2.76, 6.14, 28.46], [0.93, 8.86, 29.35], [0.84, 6.13, 30.43], [2.98, 10.16, 31.85], [2.48, 7.66, 31.93], [0.94, 16.07, 6.8], [0.93, 12.99, 6.83], [2.82, 11.81, 8.45], [2.82, 14.52, 9.43], [0.94, 11.81, 10.43], [0.94, 14.52, 11.42], [2.82, 13.33, 13.02], [2.82, 15.68, 13.08], [0.94, 11.89, 16.26], [0.94, 14.25, 16.31], [2.82, 13.05, 17.92], [2.82, 15.76, 18.89], [0.94, 13.04, 19.91], [0.94, 15.76, 20.88], [2.82, 14.56, 22.48], [2.82, 11.5, 22.54], [0.94, 13.13, 25.72], [0.94, 15.48, 25.78], [2.82, 14.28, 27.38], [2.93, 11.58, 28.41], [0.94, 14.27, 29.38], [1.09, 11.58, 30.38], [2.64, 15.75, 31.9], [3.09, 12.84, 32.09], [1.44, 4.25, 44.4], [3.32, 8.11, 44.26], [1.44, 9.36, 44.09], [3.32, 2.98, 44.01], [1.44, 6.82, 43.88], [3.32, 5.36, 43.77], [1.44, 2.9, 42.62], [3.32, 9.43, 42.33], [1.44, 5.17, 42.14], [3.32, 6.89, 42.09], [1.44, 8.17, 41.98], [3.32, 3.6, 41.53], [1.44, 10.03, 40.64], [3.32, 5.48, 40.31], [1.44, 6.74, 40.21], [3.32, 8.44, 40.14], [1.44, 4.22, 39.87], [3.32, 10.65, 39.52], [1.44, 8.46, 38.74], [3.32, 6.79, 38.41], [1.44, 10.68, 38.15], [3.32, 4.28, 38.09], [1.44, 5.55, 38.0], [3.32, 9.07, 37.59], [1.46, 7.41, 36.71], [3.32, 10.98, 36.34], [1.43, 4.13, 36.23], [3.34, 5.85, 36.17], [1.43, 9.68, 35.97], [3.36, 8.07, 35.52], [1.46, 5.87, 34.79], [3.33, 4.23, 34.39], [1.52, 8.09, 34.12], [3.36, 9.88, 34.16], [1.44, 2.94, 34.23], [3.35, 6.49, 33.66], [1.44, 12.38, 44.4], [3.32, 16.24, 44.26], [1.44, 1.23, 44.09], [3.32, 11.11, 44.01], [1.44, 14.94, 43.88], [3.32, 13.49, 43.77], [1.44, 11.03, 42.62], [3.32, 1.31, 42.33], [1.44, 13.3, 42.14], [3.32, 15.02, 42.09], [1.44, 0.04, 41.98], [3.32, 11.73, 41.53], [1.44, 1.9, 40.64], [3.32, 13.61, 40.31], [1.44, 14.86, 40.21], [3.32, 0.31, 40.14], [1.44, 12.35, 39.87], [3.32, 2.52, 39.52], [1.44, 0.34, 38.74], [3.32, 14.92, 38.41], [1.44, 2.56, 38.15], [3.32, 12.41, 38.1], [1.44, 13.68, 38.0], [3.31, 0.95, 37.59], [1.45, 15.55, 36.71], [3.31, 2.86, 36.33], [1.44, 12.25, 36.24], [3.33, 13.97, 36.18], [1.41, 1.56, 35.96], [3.35, 16.19, 35.52], [1.44, 14.0, 34.8], [3.35, 12.35, 34.39], [1.51, 16.22, 34.12], [3.33, 1.74, 34.15], [1.47, 11.06, 34.25], [3.31, 14.63, 33.7]], "relaxed_positions_A": [[0.94, 5.23, 6.8], [0.93, 2.16, 6.83], [2.82, 0.98, 8.45], [2.82, 3.69, 9.43], [0.94, 0.98, 10.43], [0.94, 3.69, 11.42], [2.82, 2.49, 13.02], [2.82, 4.84, 13.08], [0.94, 1.06, 16.26], [0.94, 3.41, 16.31], [2.82, 2.21, 17.92], [2.82, 4.92, 18.89], [0.94, 2.21, 19.91], [0.94, 4.92, 20.88], [2.82, 3.72, 22.48], [2.82, 0.66, 22.54], [0.94, 2.29, 25.72], [0.94, 4.64, 25.78], [2.82, 3.45, 27.38], [2.84, 0.73, 28.33], [0.96, 3.41, 29.37], [0.97, 0.74, 30.3], [2.99, 4.95, 32.02], [2.91, 2.02, 31.88], [0.94, 10.65, 6.8], [0.93, 7.57, 6.83], [2.82, 6.4, 8.45], [2.82, 9.11, 9.43], [0.94, 6.4, 10.43], [0.94, 9.11, 11.42], [2.82, 7.91, 13.02], [2.82, 10.26, 13.08], [0.94, 6.47, 16.26], [0.94, 8.83, 16.31], [2.82, 7.63, 17.92], [2.82, 10.34, 18.89], [0.94, 7.63, 19.91], [0.94, 10.34, 20.88], [2.82, 9.14, 22.48], [2.82, 6.08, 22.54], [0.94, 7.71, 25.72], [0.94, 10.06, 25.78], [2.82, 8.86, 27.38], [2.88, 6.13, 28.37], [0.94, 8.82, 29.33], [1.02, 6.05, 30.32], [2.94, 10.11, 31.81], [1.33, 7.7, 32.32], [0.94, 16.07, 6.8], [0.93, 12.99, 6.83], [2.82, 11.81, 8.45], [2.82, 14.52, 9.43], [0.94, 11.81, 10.43], [0.94, 14.52, 11.42], [2.82, 13.33, 13.02], [2.82, 15.68, 13.08], [0.94, 11.89, 16.26], [0.94, 14.25, 16.31], [2.82, 13.05, 17.92], [2.82, 15.76, 18.89], [0.94, 13.04, 19.91], [0.94, 15.76, 20.88], [2.82, 14.56, 22.48], [2.82, 11.5, 22.54], [0.94, 13.13, 25.72], [0.94, 15.48, 25.78], [2.82, 14.28, 27.38], [2.9, 11.57, 28.44], [0.96, 14.27, 29.38], [1.06, 11.59, 30.45], [2.82, 15.74, 31.82], [3.02, 12.9, 32.18], [1.28, 4.4, 44.52], [3.16, 8.26, 44.38], [1.28, 9.5, 44.21], [3.16, 3.13, 44.13], [1.28, 6.96, 44.0], [3.16, 5.51, 43.88], [1.28, 3.05, 42.74], [3.16, 9.58, 42.45], [1.28, 5.32, 42.26], [3.16, 7.04, 42.21], [1.28, 8.31, 42.1], [3.16, 3.75, 41.65], [1.28, 10.17, 40.76], [3.16, 5.63, 40.43], [1.28, 6.88, 40.33], [3.16, 8.58, 40.25], [1.28, 4.37, 39.99], [3.16, 10.79, 39.64], [1.28, 8.62, 38.86], [3.16, 6.93, 38.53], [1.28, 10.85, 38.27], [3.16, 4.42, 38.21], [1.28, 5.68, 38.09], [3.16, 9.25, 37.73], [1.28, 7.56, 36.86], [3.15, 11.14, 36.43], [1.26, 4.28, 36.3], [3.16, 6.0, 36.28], [1.26, 9.86, 36.11], [3.15, 8.21, 35.69], [1.27, 6.0, 34.84], [3.16, 4.45, 34.41], [1.27, 8.25, 34.42], [3.16, 9.96, 34.22], [1.26, 3.13, 34.27], [3.15, 6.77, 33.59], [1.28, 12.53, 44.52], [3.16, 16.39, 44.38], [1.28, 1.38, 44.21], [3.16, 11.26, 44.13], [1.28, 15.09, 44.0], [3.16, 13.63, 43.88], [1.28, 11.18, 42.74], [3.16, 1.45, 42.45], [1.28, 13.44, 42.26], [3.16, 15.16, 42.21], [1.28, 0.19, 42.1], [3.16, 11.87, 41.65], [1.28, 2.05, 40.76], [3.16, 13.75, 40.43], [1.28, 15.01, 40.33], [3.16, 0.46, 40.25], [1.28, 12.5, 39.99], [3.16, 2.67, 39.64], [1.28, 0.48, 38.83], [3.16, 15.07, 38.51], [1.28, 2.7, 38.24], [3.16, 12.57, 38.21], [1.28, 13.83, 38.08], [3.16, 1.1, 37.66], [1.28, 15.7, 36.79], [3.14, 3.02, 36.4], [1.27, 12.4, 36.32], [3.15, 14.12, 36.26], [1.26, 1.73, 36.03], [3.17, 16.34, 35.57], [1.26, 14.14, 34.86], [3.17, 12.45, 34.46], [1.3, 16.37, 34.23], [3.14, 1.93, 34.22], [1.28, 11.16, 34.3], [3.13, 14.72, 33.75]], "largest_force_eV_per_A": 0.056}, "notes_on_the_results": {"warnings": ["The Fermi level has reached r²SCAN's own conduction band, whose carriers hold it back, so the barriers are less sure. The edges are read just behind the relaxed atoms.", "The joined cell has rearranged, moving an atom of Se in ZrSe₃ by 1.6 Å, and another search could end elsewhere.", "Co₂Si relaxed to a volume 6% under that of the measured structure from which it started."]}, "run_times": ["structure search with the learned potential PET-MAD and D3 (144 atoms): 499 s on 16 vCPUs (AMD EPYC).", "r²SCAN+rVV10 potentials and edges of a bulk crystal in our DFT code (8 atoms): 10 s on 16 vCPUs (AMD EPYC).", "HSE06 band edges of a bulk crystal in our DFT code (8 atoms): 9 s on 16 vCPUs (AMD EPYC).", "r²SCAN+rVV10 relaxation of a slab in our DFT code, 7 runs (72 to 144 atoms): 102 to 1,200 s each on 16 vCPUs (Intel Xeon).", "r²SCAN+rVV10 single point of a slab in our DFT code, 7 runs (72 to 144 atoms): 159 to 1,053 s each on 16 vCPUs (Intel Xeon)."]}